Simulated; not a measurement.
{"formula": "KSc2F7", "space_group": "Cmmm", "property": "effective masses", "method": {"name": "r²SCAN without spin–orbit coupling or phonons, as the bare bands' conductivity masses, averaged over each edge's carriers at 300 K", "program": "The DFT code and BoltzTraP2 26.3.1", "known_error": "We have no test on bands as narrow as its holes', whose masses depend strongly on the functional, and whose real carriers often hop as small polarons, while in our tests the electrons' masses of 12 semiconductors were 8% off HSE06's."}, "notes": ["A carrier's mass is the harmonic mean over directions.", "The distance to the next band is the least at one k-point, among the states within 0.1 eV of the edge.", "Values are capped at 50 mₑ. A heavier mass is only rough, and the interpolation's noise can make it far too light.", "Coordinates of k are in the reciprocal axes of the conventional cell.", "The remaining notes are on the crystal's structure and ground state.", "The gap of a halide in r²SCAN is typically 25 to 35% too narrow, by our tests."], "values": {"electron_mass_mₑ": 2.7, "electron_masses_by_direction_mₑ": {"along c": 1.4, "along b": 3.4, "along a": 8.8}, "electron_density_of_states_mass_mₑ": 3.4, "effective_density_of_conduction_states_at_300_K_per_cm3": 1.6e+20, "conduction_bottom_at": "zone-boundary point k = (0, 1, 0)", "distance_to_the_next_conduction_band_eV": 0.15, "hole_mass_mₑ": 8.6, "hole_masses_by_direction_mₑ": {"along a": 4.1, "along b": 9.6, "along c": "over 50"}, "hole_density_of_states_mass_mₑ": 19, "effective_density_of_valence_states_at_300_K_per_cm3": 2.1e+21, "valence_top_at": "Γ", "distance_to_the_next_valence_band_eV": 0.0}, "structure": {"cell": {"a": 6.525, "b": 10.59, "c": 4.043}, "sites": [["K", "2a", 0, 0, 0], ["Sc", "4j", 0, 0.3068, 0.5], ["F", "2c", 0.5, 0, 0.5], ["F", "4i", 0, 0.2968, 0], ["F", "8q", 0.1893, 0.1444, 0.5]], "relaxed_in": "r²SCAN", "starting_structure": "a calculated one from the Materials Project"}, "ground_state": {"method": "r²SCAN", "program": "dft", "energy_above_hull_meV_per_atom": 0, "magnetic_order": "none"}, "notes_on_the_results": {"notes": ["Holes, whose edge lies at Γ: 4.14 mₑ along a, 9.63 along b and 460 along c, with a harmonic mean of 8.63. Their density-of-states mass, with all bands and valleys, is 19.0 mₑ. At the edge's own wavevector, the next band lies 0.09 eV lower. Among the states within 0.1 eV of the edge, that vertical distance falls to zero."]}, "run_times": {"this_property": ["r²SCAN single point with band energies (10 atoms, 72 k-points, bands at 74 k-points): 9 s on 4 vCPUs (AMD EPYC).", "r²SCAN single point with band energies, 4 runs (10 atoms, 72 k-points): from 7 s (bands at 254 k-points) to 8 s (bands at 320 k-points) on 16 vCPUs (AMD EPYC), summing to 31 s.", "BoltzTraP2, band interpolation and Boltzmann transport (10 atoms, 7 bands, 573 irreducible k-points): 10 s on 4 vCPUs (Intel Xeon).", "Together these used 9.5 vCPU-minutes."]}}